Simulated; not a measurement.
{"formula": "YAgOS", "space_group": "Pcca", "property": "band gap", "method": {"name": "HSE06, without phonons or spin–orbit coupling, but for the values that name the coupling", "program": "dft", "known_error": "In our tests on 80 compounds of Cu or Ag, HSE06 missed the measured gap by 0.35 eV on average, and was usually too narrow."}, "notes": ["Coordinates of k are in the reciprocal axes of the conventional cell."], "structure": {"cell": {"a": 5.407, "b": 9.302, "c": 5.518}, "sites": [["Ag", "4d", 0.25, 0, 0.1329], ["Y", "4c", 0, 0.3796, 0.25], ["O", "4e", 0.25, 0.5, 0.001], ["S", "4c", 0, 0.787, 0.25]], "relaxed_in": "r²SCAN", "starting_structure": "a calculated one from the Open Quantum Materials Database"}, "values": {"band_gap_eV": 3.23, "gap_type": "indirect, but nearly direct", "valence_top_at": "zone-boundary point k = (0, 0.5, 0)", "conduction_bottom_at": "Γ", "least_direct_gap_eV": 3.25, "least_direct_gap_at": "zone-boundary point k = (0, 0.5, 0)", "band_gap_with_spin_orbit_eV": 3.22}, "ground_state": {"method": "r²SCAN", "program": "dft", "energy_above_hull_meV_per_atom": 52, "band_gap_eV": 2.62, "magnetic_order": "none"}, "notes_on_the_results": {"notes": ["The gap with spin–orbit coupling is HSE06's, less the 0.01 eV that the coupling takes from the gap in r²SCAN on this structure."]}, "run_times": {"this_property": ["HSE06 single point with band energies (16 atoms, 54 k-points, bands at 8 k-points): 34 s on 16 vCPUs (AMD EPYC).", "r²SCAN+SOC single point with band energies (16 atoms, 36 k-points, with a search for the band edges over many further k-points): 12 s on 16 vCPUs (AMD EPYC).", "Together these used 12 vCPU-minutes.", "Of these, the runs added for a study of the band edges with spin–orbit coupling (methods run: r²SCAN+SOC) used 3.2 vCPU-minutes.", "A calculation may also rest on runs that weren't added for it."]}}